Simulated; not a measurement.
{"film": "Ru", "face": "Ru(10-15)", "precursor": "RuO4", "co_reactants": ["SiH4"], "about": "A calculated cycle of thermal atomic layer deposition (ALD), in growth on one face of the film itself, so it says nothing of nucleation on another material. Its values are calculated, and use a measurement only where they say so. The precursor and the process may never have been tried, and volatility wasn't calculated. * marks an adsorbed species, (g) a gas and (s) a solid. Formulas show which atoms are joined, and no multiple bonds.", "caveat": "In rev-vdW-DF2's tests of this slab with Cl, CO and an adatom, a finer k-mesh than the energies' moved an energy of adsorption by up to 0.01 eV (0.6%), a wider cell (where the site was the same) by 0.01 eV (0.6%), and more held layers by 0.13 eV (7.0%), where the percentages are of those energies' mean size.", "series": ["Thermal ALD on Ru(10-15) with SiH4, in which the metal's precursor changes", "Thermal ALD on Ru(10-15) from RuO4, in which the co-reactant changes", "Thermal ALD from RuO4 and SiH4, in which the film or its face changes"], "conditions": "RuO4 at 10 Pa for 2 s, then SiH4 at 100 Pa for 10 s, each followed by 5 s in vacuum.", "method": {"slab": "The slab was cut from the crystal at rev-vdW-DF2's lattice (a = 2.711, c = 4.276 Å), and is 7.2 Å thick, with its lowest 50% of atoms held. It has narrow (0001) terraces, between steps of both close-packed sorts.", "dft": "Plane-wave PAW DFT in our DFT code. Each adsorbed fragment and each step was calculated alone on a slab about 11 to 14 Å wide. Learned potentials proposed poses and paths, and rev-vdW-DF2 gave the structures and the adsorbates' harmonic vibrations. r²SCAN+rVV10, optB88-vdW and RPBE are single points on those. optB88-vdW is close kin to rev-vdW-DF2, so their agreement shows little. RPBE has no dispersion, and can leave a molecule unbound on those structures, which acts as a false barrier to its landing, so its kinetics means little for bulky precursors.", "network": "The steps were listed by rule: the loss of each ligand, the scissions of small fragments, chosen transfers of H and of ligands, and the ways to volatile products. A step outside that list may be faster. A metal complex or silane that any of our cycles doses is taken only in the pose in which it lands, even where a step makes it on the face. Some have a form that is lower by 0.2 to about 2 eV, so such a step can be far too slow.", "rates": "Harmonic transition-state theory, on the adsorbates' own modes less a saddle's lowest, with those under 50 cm⁻¹ raised to that, and ideal gases with their full entropy. There's no tunnelling, and equivalent paths count once. Diffusion and a molecule's landing in its adsorbed state are assumed to have no barrier. An atom joins or leaves a solid, with no barrier, as a bare adatom. On a flat face a lone one usually lies well above the solid, so the last ligand may leave more easily at a real step or island. A metal atom can also do so with one of the face's O, as at a kink, and in a further run with one halogen. Either can give etching, which may or may not be real. Where DFT's layers of a compound film's own elements, or of Al or Zn, gather into islands, atoms also pass straight between those and the solids, which can speed etching as well as growth, though a step's values are a lone adatom's. Other atoms first have to leave theirs.", "simulation": "Our own mean-field rate equations, with 15 sites a nm² and nothing fitted to measurements, ran from the clean face for up to 100 cycles. Residues can go on building up for thousands, so even a growth that isn't marked as still changing may later fall, or stop. By-products never return, one with a metal, Si or B but no C or H leaves no faster than its vapour pressure in that functional allows (where it isn't also a reactant, and the calculated solids and 100 Pa of O2 can make it up; RPBE's is often many powers of ten above the others', and can give false etching), and the face keeps its structure. In a cycle, residues stay on top and block the face, and a solid that their chemical potentials favour is only noted. The precursor was also run by itself, on the steps that all its cycles on this face share, and once more with its metal's carbides, nitrides, oxides and phosphides free to grow and one atomic layer of the film within reach. Any carbon of its own can also become graphite, with no barrier, in a third such run, and in no other. In those three its own O, and its N except on a nitride, are crowded as its other fragments are. No other solid has a surface of its own, so the model can miss the growth of an oxide that ends a real window. The cycles ended sooner only where they repeated exactly, or were very slow to integrate. Any others are marked as still changing if their deposit varied by over 5% plus 0.005 atoms a nm² in the last 30, unless they swing. A swing's mean can depend on the time steps. Si or B that nothing takes up stays adsorbed, so its dose limits itself by assumption. Bare foreign adatoms that are under 1e-20 a site name no solid, unless the face also holds islands of them, or bare carbon chains.", "crowding": "A fragment's binding weakens as in DFT's layers of it, or of one with the same two or more atoms other than H, and steeply beyond the densest, which a small cell can make too sharp for a large ligand. Any other, and NH3, is raised by the layer's spreading pressure times its van der Waals footprint, and if it's volatile by at most its binding. Any attraction in DFT's layers is left out, unless single atoms gather into islands. A gas with a calculated vapour pressure counts as volatile above 1e-4 Pa, a sharp switch that can itself start or stop the growth. Only this cycle's own layers lend their curves, so another cycle on this face may crowd the same fragment differently. A molecule that may lie on top of the layer takes almost no room, so one that evaporates slowly can pile up past a layer. A metal complex's saddle is raised as its reactants are, and any other by the mean of its two sides. There are no hydrogen bonds between unlike species, so NH3 and H2O are hindered too much. In 5678 of our rev-vdW-DF2 calculations of a fragment or a saddle in a layer of another, made after this rule was chosen, the mean rise was 0.52 eV, and 0.80 eV by this rule, whose mean error was 0.50 eV (77% of the rises' mean size). 40% of those layers were of O, CO, Cl or F, and 75% on pure metals. A full layer can jam, since a step's products need their whole size in it, which can give a false lack of growth. Growth can be very sensitive to those sizes: making one residue 7% smaller cut one cycle's a hundredfold, and giving fragments that differ only in H their own sizes, in place of one, moved some onsets by over 200 K, in several functionals alike. The model also assumes that H crowds only H, that bare metal atoms crowd only each other, that a co-reactant's own O, N, halogen, Si, B, Al or Zn species crowd only each other (but for O beside a halide or oxide precursor), and that all the rest crowd each other. In DFT's layers those groups do crowd each other. The assumption stands in for a real layer's defects and for reactions on top of it, so the groups' amounts can add up to more than a real face holds. One further run has a single group."}, "checks_against_measurements": ["This model missed our pass mark against published processes (70% of each outcome right, and temperatures within 50 K, better than guessing their median and 75% in order). So did an earlier version, whose cases guided its changes. It ran at its own doses, on flat faces, and is fitted to no case, but wasn't built blind to any. Growth counted, self-limited or not, at any temperature that the paper tried, unless one foreign solid stayed favoured. The figures are rev-vdW-DF2's. Its new cases are too few for a pass. Of 6 processes that grew the metal, it grew it in 3, but all of those are just old cases with one more dose. In 6 that grew an oxide or a nitride, it grew no metal, but nothing else either. For 7 precursors, its temperatures of decomposition were a mean 219 K from the published ones (42% of the absolute temperature; +162 K with its sign), or 120 K (23%; +40 K) if their carbon can become graphite, against 85 K for guessing their median. Many of the published ones are only upper bounds, and one is disputed. On the old cases, which are no test of the changes, it grew the metal in 19 of the 24 that did (RPBE in 4, and rev-vdW-DF2 in 2 if every adsorbate crowds every other), and wrongly in 3 of the 11 that didn't. It was off by 78 K (16%; +58 K) in 18 lowest reported temperatures of growth, against 47 K for guessing, and by 267 K (50%; +255 K) in 8 of decomposition, or 126 K (24%; +37 K) with graphite, against 86 K. Temperatures outside 50 to 650 °C count as those ends, and without graphite 9 of the 15 precursors didn't decompose below 650 °C. Most of the processes that grew the metal burn the ligands of Ru, Rh or Ir, and none confirms the model's growth from a chloride, or of a silicide or an aluminide.", "Against the tabulated enthalpies of 26 whole reactions of 12 precursors (halides, carbonyls and RuO₄), for each molecule of precursor, the mean absolute error was 1.57 eV (47% of the mean size) in rev-vdW-DF2, 1.59 (47%) in r²SCAN+rVV10, 1.94 (57%) in optB88-vdW and 1.76 (52%) in RPBE. Every one was too far uphill in every method, so the methods' spread doesn't show this error. VASP repeated three of them in all but RPBE, and was a further 0.05 to 0.36 eV uphill (2% to 13% of the error). In rev-vdW-DF2, 93 differences between them of over 0.3 eV (5.1 on average) were 15% off, and 95% had the right sign. So rev-vdW-DF2 missed our pass mark (0.5 eV and 15%). For 3 that burn two precursors' ligands, the mean absolute error was 5.53 eV (8.9% of the mean size) in rev-vdW-DF2, 4.46 (7.1%) in r²SCAN+rVV10, 5.67 (9.1%) in optB88-vdW and 4.88 (7.8%) in RPBE. So rev-vdW-DF2 missed our pass mark (the same).", "Against 15 barriers of small molecules on Ru, Rh, Ir and NiAl, derived from measurements (three are those of functionals that match molecular beams, one of them RPBE), the mean absolute error was 0.41 eV (46% of the mean size) in rev-vdW-DF2, 0.50 (55%) in r²SCAN+rVV10, 0.35 (39%) in optB88-vdW and 0.16 (18%) in RPBE. On average rev-vdW-DF2 put the 7 from the gas 0.56 eV (77%) too low, the 5 splittings on the surface 0.29 eV (31%) too low and the 3 recombinations 0.28 eV (22%) too high. In rev-vdW-DF2, 29 differences between them of over 0.2 eV (0.87 on average) were 58% off, and 86% had the right sign. So rev-vdW-DF2 missed our pass mark (0.2 eV and 25%, with differences under 50% off and 85% right in sign). RPBE met it. Trends between faces are barely tested. No measured case had a halogen, a precursor or a large ligand, or was on Mo or a silicide.", "Against 9 binding energies of H, O and small molecules on Ru, Rh and Ir, derived from measurements, the mean absolute error was 0.33 eV (29% of the mean size) in rev-vdW-DF2, 0.49 (43%) in r²SCAN+rVV10, 0.33 (29%) in optB88-vdW and 0.29 (25%) in RPBE. In rev-vdW-DF2, all of them were too strong. RPBE's error is mostly that of NH₃ and two alkanes, which it binds too weakly or not at all. In rev-vdW-DF2, 7 differences between them of over 0.2 eV (0.61 on average) were 25% off, and 100% had the right sign. So rev-vdW-DF2 missed our pass mark (0.2 eV and 25%, with differences under 50% off and 85% right in sign). Trends between faces are barely tested. No measured case had a halogen, a precursor or a large ligand, or was on Mo or a compound."], "this_network": {"fragments": 24, "steps": {"with a saddle": 24, "with no saddle on their lowest proposed path": 4, "with an estimated top": 1, "dropped, since a fragment of theirs falls apart by itself": 1}, "layers": 6}, "how_steps_are_given": "Each functional's list is the reaction energy and the barrier (electronic, in eV), and log10 of the rate constant per second at 200, 300 and 400 °C. All are for the bare face, and count from reactants that lie apart, so crowding changes them. A rate is the constant times each reactant's coverage, and a landing's is for one site at its dose's pressure. The bonds and the prefactor are rev-vdW-DF2's, and the prefactor goes with the electronic barrier at 300 °C. The lists of fastest steps rank only scissions, chosen transfers and desorption, and not additions or most other reverse steps, which may be faster.", "cycle": {"simulation": "rev-vdW-DF2's at 400 °C", "outcome": "no growth of Ru, with solid SiO2 favoured; the precursor by itself deposits more if its residues can form RuO2", "route": "A closed route for one unit of film, which doesn't run at any useful rate. It's pieced together from the commonest steps in any of that simulation's cycles, with a preference for taking up a co-reactant and for ordinary by-products.", "net": {"reaction": "RuO4(g) + 4/3 SiH4(g) → Ru(s) + 4/3 SiO(g) + 8/3 H2O(g)", "electronic energy, and free energy at 200, 300 and 400 °C with each gas at 1 bar, in eV": {"rev-vdW-DF2": [-4.66, -5.57, -5.84, -6.1], "r²SCAN+rVV10": [-4.85, -5.76, -6.02, -6.28], "optB88-vdW": [-4.45, -5.36, -5.63, -5.89], "RPBE": [-4.17, -5.08, -5.35, -5.61]}, "agreement": "The functionals agree on the sign at 300 °C, where they differ by up to 0.67 eV, or 12% of its mean size.", "by_other_methods": {"about": "Enthalpy at 298 K, partly from measurement. The gases and the solid's free atoms are in each method, in Gaussians, with rev-vdW-DF2's vibrations. The atoms condense by their elements' measured enthalpies of sublimation (CRC Handbook, 2000), and a compound forms from its elements in rev-vdW-DF2. It has no spin–orbit coupling, whose lowering of a heavy atom would put deposition further downhill. No rate or simulation uses it. Against the tabulated enthalpies of 12 reductions of gaseous halides and oxides by H₂, the mean absolute error was 0.46 eV (20% of the mean size) in ωB97M-V, 0.55 (23%) in ωB97M(2) and 0.35 (15%) in CCSD(T). So ωB97M-V missed our pass mark (0.5 eV and 15%). On the 26 reactions by which the slabs' methods were checked, the mean absolute error was 0.72 eV (21% of the mean size) in ωB97M-V, 0.85 (25%) in ωB97M(2) and 0.32 (9.4%) in CCSD(T). On the 3 that burn ligands, the mean absolute error was 1.68 eV (2.7% of the mean size) in ωB97M-V, 1.68 (2.7%) in ωB97M(2) and 0.32 (2.1%) in CCSD(T) (on the 1 that gave a value). No scored case had Rh or Ir.", "enthalpy_at_25_°C_eV": {"CCSD(T)": -6.31, "ωB97M-V": -8.05, "ωB97M(2)": -5.67}}}, "doses": [{"dose": "RuO4", "sum": "RuO4(g) → RuO4*", "steps": [{"step": "RuO4(g) → RuO4*", "rev-vdW-DF2": [-6.56, 0.0, 3.8, 3.8, 3.7], "r²SCAN+rVV10": [-7.36, 0.0, 3.8, 3.8, 3.7], "optB88-vdW": [-6.55, 0.0, 3.8, 3.8, 3.7], "RPBE": [-4.66, 0.0, 3.8, 3.8, 3.7]}]}, {"dose": "SiH4", "sum": "RuO4* + 4/3 SiH4(g) → Ru(s) + 4/3 SiO(g) + 8/3 H2O(g)", "steps": [{"step": "RuO4* → RuO3* + O*, with no saddle by assumption", "note": "Many starts of RuO4* fell apart as they relaxed on the learned potential PET-MAD, so the simulation lets it split and rejoin with no saddle, beside any path that has one. DFT didn't test that.", "reaction_energy_eV": {"rev-vdW-DF2": -0.93, "r²SCAN+rVV10": -0.97, "optB88-vdW": -0.92, "RPBE": -1.08}}, {"step": "RuO3* → RuO2* + O*", "rev-vdW-DF2": [-1.0, 0.16, 11.2, 11.5, 11.8], "r²SCAN+rVV10": [-1.1, 0.15, 11.4, 11.7, 11.9], "optB88-vdW": [-0.95, 0.16, 11.3, 11.6, 11.8], "RPBE": [-1.06, 0.15, 11.4, 11.6, 11.8], "bonds_at_the_saddle": "Ru–O 2.48 Å", "log10_prefactor": 13.0}, {"step": "RuO2* → RuO* + O*", "rev-vdW-DF2": [-0.58, 0.34, 9.1, 9.7, 10.2], "r²SCAN+rVV10": [-0.63, 0.37, 8.8, 9.5, 9.9], "optB88-vdW": [-0.56, 0.34, 9.1, 9.8, 10.2], "RPBE": [-0.62, 0.41, 8.4, 9.2, 9.7], "bonds_at_the_saddle": "Ru–O 2.39 Å", "log10_prefactor": 12.7}, {"step": "SiH4(g) → SiH3* + H*", "times": "4/3", "note": "No minimum was found for SiH4*, whose pieces stand for it.", "rev-vdW-DF2": [-3.07, 0.0, 5.2, 5.1, 5.1], "r²SCAN+rVV10": [-3.53, 0.0, 5.2, 5.1, 5.1], "optB88-vdW": [-2.86, 0.0, 5.2, 5.1, 5.1], "RPBE": [-2.4, 0.0, 5.2, 5.1, 5.1]}, {"step": "SiH3* → SiH2* + H*", "times": "4/3", "note": "Its lowest proposed path had no saddle. Any further barrier is the height of a pose on that path over the lowest one. In DFT further bonds parted beyond its top.", "rev-vdW-DF2": [-0.45, 0.0, 13.0, 13.1, 13.1], "r²SCAN+rVV10": [-0.42, 0.0, 13.0, 13.1, 13.1], "optB88-vdW": [-0.34, 0.0, 13.0, 13.1, 13.1], "RPBE": [-0.26, 0.0, 13.0, 13.1, 13.1], "log10_prefactor": 13.1}, {"step": "SiH2* → SiH* + H*", "times": "4/3", "rev-vdW-DF2": [-0.93, 0.06, 12.3, 12.5, 12.6], "r²SCAN+rVV10": [-1.08, 0.05, 12.5, 12.6, 12.7], "optB88-vdW": [-0.93, 0.01, 12.8, 12.9, 12.9], "RPBE": [-0.98, 0.0, 13.0, 13.1, 13.1], "bonds_at_the_saddle": "Si–H 1.95 Å", "log10_prefactor": 13.0}, {"step": "RuO* → Ru(s) + O*, as at a kink, with no saddle by assumption", "reaction_energy_eV": {"rev-vdW-DF2": -0.44, "r²SCAN+rVV10": -0.44, "optB88-vdW": -0.43, "RPBE": -0.41}}, {"step": "SiH* → Si* + H*", "times": "4/3", "rev-vdW-DF2": [-0.42, 0.02, 13.0, 13.1, 13.1], "r²SCAN+rVV10": [-0.44, 0.02, 13.0, 13.1, 13.1], "optB88-vdW": [-0.43, 0.02, 13.0, 13.1, 13.1], "RPBE": [-0.41, 0.02, 13.0, 13.1, 13.1], "bonds_at_the_saddle": "Si–H 2.08 Å", "log10_prefactor": 13.3}, {"step": "Si* + O* → SiO*", "times": "4/3", "rev-vdW-DF2": [0.22, 1.29, -0.8, 1.6, 3.2], "r²SCAN+rVV10": [0.21, 1.46, -2.6, 0.1, 2.0], "optB88-vdW": [0.18, 1.28, -0.6, 1.7, 3.4], "RPBE": [0.27, 1.4, -2.0, 0.6, 2.5], "bonds_at_the_saddle": "O–Si 2.89 Å", "log10_prefactor": 12.9}, {"step": "SiO* → SiO(g)", "times": "4/3", "rev-vdW-DF2": [4.18, 4.18, -27.2, -19.6, -14.2], "r²SCAN+rVV10": [4.82, 4.82, -34.0, -25.2, -19.0], "optB88-vdW": [4.0, 4.0, -25.3, -18.0, -12.9], "RPBE": [3.49, 3.49, -19.9, -13.5, -9.1], "log10_prefactor": 17.2}, {"step": "H* + O* → OH*", "times": "8/3", "rev-vdW-DF2": [0.39, 1.27, 0.4, 2.7, 4.3], "r²SCAN+rVV10": [0.43, 1.38, -0.8, 1.6, 3.4], "optB88-vdW": [0.38, 1.32, -0.2, 2.2, 3.9], "RPBE": [0.34, 1.34, -0.4, 2.0, 3.7], "bonds_at_the_saddle": "O–H 1.42 Å", "log10_prefactor": 13.8}, {"step": "OH* + H* → H2O*", "times": "8/3", "rev-vdW-DF2": [0.83, 1.33, -0.3, 2.0, 3.7], "r²SCAN+rVV10": [0.91, 1.45, -1.6, 1.0, 2.8], "optB88-vdW": [0.84, 1.39, -0.9, 1.5, 3.3], "RPBE": [0.77, 1.46, -1.8, 0.8, 2.7], "bonds_at_the_saddle": "O–H 1.33 Å", "log10_prefactor": 13.7}, {"step": "H2O* → H2O(g)", "times": "8/3", "rev-vdW-DF2": [0.84, 0.84, 6.6, 8.0, 9.0], "r²SCAN+rVV10": [1.0, 1.0, 4.9, 6.6, 7.8], "optB88-vdW": [0.83, 0.83, 6.7, 8.1, 9.0], "RPBE": [0.41, 0.41, 11.2, 11.8, 12.2], "log10_prefactor": 15.4}]}]}, "competing_reactions": {"fastest_steps_of_each_reactant_and_ligand": {"RuO4*": [{"step": "RuO4* → RuO3* + O*, with no saddle by assumption", "values": "as above"}, {"step": "RuO4* → RuO3* + O*", "rev-vdW-DF2": [-0.93, 0.1, 11.9, 12.1, 12.2], "r²SCAN+rVV10": [-0.97, 0.1, 11.9, 12.0, 12.2], "optB88-vdW": [-0.92, 0.1, 11.9, 12.1, 12.2], "RPBE": [-1.08, 0.09, 12.0, 12.2, 12.3], "bonds_at_the_saddle": "Ru–O 2.46 Å", "log10_prefactor": 12.9}, {"step": "RuO4* → RuO4(g)", "rev-vdW-DF2": [6.56, 6.56, -52.1, -40.0, -31.6], "r²SCAN+rVV10": [7.36, 7.36, -60.6, -47.0, -37.5], "optB88-vdW": [6.55, 6.55, -52.0, -39.9, -31.5], "RPBE": [4.66, 4.66, -31.9, -23.3, -17.4], "log10_prefactor": 17.7}]}, "the_precursor_alone": {"about": "One dose and purge of the precursor on the clean face at 400 °C, in rev-vdW-DF2's simulation.", "gases_given_off_less_taken_up_per_nm2": {"RuO4(g)": -4.2, "O2(g)": 0.28, "RuO3(g)": 0.018}, "left_on_each_nm2": {"RuO4*": 4.0, "O*": 0.36}, "one_of_its_routes": "RuO4(g) → RuO4*", "steps": [{"step": "RuO4(g) → RuO4*", "values": "as above"}]}, "by_thermodynamics": {"about": "Each reactant's most favourable overall reaction by itself or with the film, whatever its rate, among the calculated solids and this network's gases, by rev-vdW-DF2's free energy at 300 °C.", "RuO4": {"reaction": "Ru(s) + RuO4(g) → 2 RuO2(s)", "electronic energy, and free energy at 200, 300 and 400 °C with each gas at 1 bar, in eV": {"rev-vdW-DF2": [-3.74, -2.61, -2.39, -2.17], "r²SCAN+rVV10": [-4.71, -3.58, -3.36, -3.14], "optB88-vdW": [-4.13, -3.0, -2.77, -2.55], "RPBE": [-1.54, -0.41, -0.18, 0.04]}, "agreement": "The functionals agree on the sign at 300 °C, where they differ by up to 3.18 eV, or 146% of its mean size."}, "SiH4": {"reaction": "Ru(s) + SiH4(g) → RuSi(s) + 2 H2(g)", "electronic energy, and free energy at 200, 300 and 400 °C with each gas at 1 bar, in eV": {"rev-vdW-DF2": [-1.39, -1.91, -2.01, -2.11], "r²SCAN+rVV10": [-1.5, -2.02, -2.12, -2.22], "optB88-vdW": [-1.15, -1.67, -1.76, -1.87], "RPBE": [-1.21, -1.73, -1.83, -1.93]}, "agreement": "The functionals agree on the sign at 300 °C, where they differ by up to 0.36 eV, or 19% of its mean size."}}, "decomposition_in_the_gas": {"method": "Single points in Gaussian bases in our DFT code, on PBE0-D3(BJ) structures, for the single steps that a search with the learned potential OrbMol-v2 found likeliest. Saddles have transition-state theory's rates, and bonds that break without one a ceiling, from rejoining at every collision. The rates are for 10 Pa of the vapour in 100 Pa of N2, and are forward ones alone, so less is lost where the products rejoin. Surfaces, chains and routes of several steps aren't counted, and can be far faster. Against 5 measured rates of silanes' and aluminium alkyls' eliminations at high pressure, the rates were off by a mean factor of 18.1 in ωB97M-V, 19.8 in PBE0-D3(BJ) and 86.0 in r²SCAN-D4. As free-energy barriers, in ωB97M-V, 8 differences between them of over 0.2 eV (0.68 on average) were 29% off, and 100% had the right sign. So ωB97M-V missed our pass mark (tenfold, with differences under 50% off and 85% right in sign). No transition metal's rate was checked, nor the slowing at low pressure. These rates aren't in the simulation.", "RuO4": {"fastest_at_400_°C": "RuO4 → RuO3 + O", "doubts": ["Some of these results are doubtful; see the notes after them."], "log10 of a ceiling on the calculated channels' forward rate per second at 200, 300 and 400 °C": {"ωB97M-V": [-20.2, -14.3, -10.3], "PBE0-D3(BJ)": [-25.2, -18.4, -13.7], "r²SCAN-D4": [-33.4, -25.1, -19.3], "ωB97M(2)": [-27.5, -20.3, -15.3], "CCSD(T)": [-25.0, -18.2, -13.6]}, "notes_on_the_results": {"doubts": ["The total lacks RuO4 → RuO2 + O2, which has no rate but may be faster."]}}, "SiH4": {"fastest_at_400_°C": "SiH4 → SiH2 + H2", "doubts": ["This molecule is one of the check's. At 837 °C and high pressure, ωB97M-V's rate for single molecules is 7.4 times too slow."], "log10 of the calculated channels' forward rate per second at 200, 300 and 400 °C": {"ωB97M-V": [-13.9, -9.4, -6.3], "PBE0-D3(BJ)": [-14.8, -10.2, -6.9], "r²SCAN-D4": [-15.2, -10.5, -7.2], "ωB97M(2)": [-14.9, -10.2, -7.0], "CCSD(T)": [-14.4, -9.8, -6.7]}}}}, "simulated_growth": {"about": "Simulated every 25 °C. Growth is the metal's atoms a nm² in the last cycle, and counts from 0.15. It's unlimited, as in chemical vapour deposition, if it's over 30 or if a dose of the precursor by itself still deposits over a quarter as much after 200 to 1,900 s of it, on the shared steps, which lack any traps or routes that this cycle's add. That deposit may then still be changing, by tenfold or more. What one reactant deposits otherwise is named at about that share, and etching is a net loss of the metal. Such rates assume an endless supply of gas. Self-limited growth needn't be saturated, since the cycle may clear the residues that stop a reactant by itself. A window is where growth is self-limited, the metal's share of the deposit is within 9 at.% of the film's, the precursor doesn't go on depositing with its residues, and no foreign solid is named. One is named only if it's favoured at the end of every dose (in unlimited growth, of the precursor's), among the elements and the incomplete set of compounds, nearly all binary, that were calculated. The face also has to hold over one atom a nm² of each of its foreign elements, even if only in whole ligands, so a solid may be favoured within a window too. Of several, the one that gains most for each of its atoms is named, though another may be more stable. All four functionals put every checked deposition from a halide, a carbonyl or RuO4 too far uphill, by about half of its enthalpy's mean size, so a lack of growth, or etching, may be false even where they agree.", "doubt": "In the model all sites are alike, and each fragment and top has the best place that was found, so on this face every site can act as the step's edge, and the terraces have no paths of their own. RuO3 or SiO leaves as fast as its vapour pressure in the model allows at 425 to 650 °C in rev-vdW-DF2; 625 to 650 °C in r²SCAN+rVV10; 450 to 650 °C in optB88-vdW; 425 to 550 °C in RPBE. That rate is an upper bound, and the pressure can be several powers of ten off, so any etching, onset or end of growth there is unsure. Up to 400 °C the film is etched as RuO3 in only some functionals (225 to 400 °C in RPBE), so that may be their error. At 225 °C that gas's vapour pressure is about 1e-12 Pa in rev-vdW-DF2, 1e-19 Pa in r²SCAN+rVV10, 1e-13 Pa in optB88-vdW and 1e2 Pa in RPBE. In rev-vdW-DF2 at 50 to 625 °C the cycles leave over 1.5 units of adsorbed oxide on each nm². It's crowded by its footprint, a rough rule on which the growth can depend strongly. Near or below the simulated amounts of Si*, DFT's layers rebuild the face or react, so their saturation is unsure, and a real face may go on reacting.", "rev-vdW-DF2": {"outcomes": {"50 to 350 °C": "no growth of Ru, with solid SiO2 favoured", "375 to 450 °C": "no growth of Ru, with solid SiO2 favoured; the precursor by itself deposits more if its residues can form RuO2", "475 to 650 °C": "unlimited growth, with solid SiO2 favoured; the precursor by itself deposits more if its residues can form RuO2"}, "°C": [100, 150, 200, 250, 300, 350, 400], "Ru from the precursor alone": [0, 0.011, 0, 0, 0, 0.029, 0.073], "the same if its residues can form solids": [0, 0.011, 0.019, 0, 0, 0.1, 0.98], "at_400_°C_where_the_cycles_give_no_growth": {"left_on_each_nm2": {"Si*": 7.7, "RuO4*": 3.9, "SiO*": 3.5, "O*": 0.39}, "most_limiting_step": "O2* → O2(g), in the dose and purge of RuO4. Its barrier on the bare face is 2.83 eV. Made ten times faster both ways, it raises the growth a few cycles later from 0.023 to 0.057, the most of 3 tried that pile up no residue. Over the last 20 of 200 more cycles the mean growth is 0.057 with that haste, and 0.022 without."}}, "r²SCAN+rVV10": {"outcomes": {"50 to 400 °C": "no growth of Ru, with solid SiO2 favoured", "425 to 650 °C": "unlimited growth, with solid SiO2 favoured; the precursor by itself deposits more if its residues can form RuO2"}, "°C": [100, 150, 200, 250, 300, 350, 400], "Ru from the precursor alone": [0, 0, 0, 0, 0, 0.0083, 0.073], "the same if its residues can form solids": [0, 0, 0.029, 0, 0, 0.013, 0.13], "at_400_°C_where_the_cycles_give_no_growth": {"left_on_each_nm2": {"Si*": 8.0, "RuO4*": 4.2, "SiO*": 3.5, "O*": 0.39}, "most_limiting_step": "O2* → O2(g), in the dose and purge of RuO4. Its barrier on the bare face is 2.80 eV. Made ten times faster both ways, it raises the growth a few cycles later from 0.11 to 0.23, the most of 4 tried that pile up no residue. Over the last 20 of 200 more cycles the mean growth is 0.23 with that haste, and 0.11 without."}}, "optB88-vdW": {"outcomes": {"50 to 350 °C": "no growth of Ru, with solid SiO2 favoured", "375 to 475 °C": "no growth of Ru, with solid SiO2 favoured; the precursor by itself deposits more if its residues can form RuO2", "500 to 650 °C": "unlimited growth, with solid SiO2 favoured; the precursor by itself deposits more if its residues can form RuO2"}, "°C": [100, 150, 200, 250, 300, 350, 400], "Ru from the precursor alone": [0, 0.018, 0, 0, 0, 0.0058, 0.029], "the same if its residues can form solids": [0, 0.019, 0, 0, 0, 0.026, 1.2], "at_400_°C_where_the_cycles_give_no_growth": {"left_on_each_nm2": {"SiO*": 4.6, "Si*": 4.2, "RuO4*": 4.0, "O*": 0.23}, "most_limiting_step": "O2* → O2(g), in the dose and purge of RuO4. Its barrier on the bare face is 2.86 eV. Made ten times faster both ways, it raises the growth a few cycles later from 0.0089 to 0.029, the most of 3 tried that pile up no residue. Over the last 20 of 200 more cycles the mean growth is 0.029 with that haste, and 0.0089 without."}}, "RPBE": {"outcomes": {"50 to 175 °C": "no growth of Ru, with solid SiO2 favoured", "200 to 475 °C": "etching, with solid SiO2 favoured", "500 °C": "etching, with solid Ru2Si3 favoured", "525 °C": "etching, with solid RuSi favoured", "550 to 650 °C": "etching"}, "°C": [100, 150, 200, 250, 300, 350, 400], "Ru from the precursor alone": [0, -0.023, -0.11, -0.36, -3.0, -15, -58], "at_175_°C_where_the_cycles_give_no_growth": {"left_on_each_nm2": {"Si*": 8.1, "RuO4*": 3.8, "SiO*": 3.2, "RuO3*": 0.3}}}, "rev-vdW-DF2, if every adsorbate crowds every other": {"50 to 125 °C": "no growth of Ru", "150 to 225 °C": "no growth of Ru, with solid RuO2 favoured", "250 to 350 °C": "no growth of Ru, with solid SiO2 favoured", "375 to 575 °C": "no growth of Ru, with solid SiO2 favoured; the precursor by itself deposits more if its residues can form RuO2", "600 to 650 °C": "unlimited growth, with solid SiO2 favoured; the precursor by itself deposits more if its residues can form RuO2"}}, "one_simulated_cycle": {"about": "Cycle 100 of rev-vdW-DF2's simulation at 400 °C, on each nm². Only the largest amounts are given.", "doses": [{"dose": "RuO4", "gases_given_off_less_taken_up": {"RuO4(g)": -0.11, "O2(g)": 0.054, "RuO3(g)": 0.018}, "left_after_its_purge": {"Si*": 7.7, "RuO4*": 4.0, "SiO*": 3.5, "O*": 0.36}}, {"dose": "SiH4", "gases_given_off_less_taken_up": {"RuO4(g)": 0.07}, "left_after_its_purge": {"Si*": 7.7, "RuO4*": 3.9, "SiO*": 3.5, "O*": 0.39}}]}, "simulated_window_up_to_400_°C": {"rev-vdW-DF2": "none", "r²SCAN+rVV10": "none", "optB88-vdW": "none", "RPBE": "none", "agreement": "No functional has one.", "rev-vdW-DF2, if every adsorbate crowds every other": "none"}}